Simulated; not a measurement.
{"formula": "CrNi12Si3", "space_group": "P4/mmm", "property": "magnetic moments under pressure", "method": {"name": "r²SCAN, from cells of slightly less and more volume with the shape and atoms relaxed, at 0 K", "program": "dft", "known_error": "In our tests of r²SCAN on three strongly magnetic metals, the net moment's fall with pressure was within 12% of the measured one in two of them, but three times too small in YFe₂, and in 29 crystals whose d ln m/d ln V was 1 or more, another meta-GGA found no magnetic order in half, and typically differed by a factor of two in the rest."}, "notes": ["The remaining notes are on the crystal's structure and ground state.", "r²SCAN puts the magnetic metals Cr, Fe and Co too low in energy beside many of their compounds, so one that has been made can seem unstable, most of all where that element is among its competing phases.", "r²SCAN can give a metal moments that are too large, or that the real one lacks, and can choose the wrong order."], "caution": "The crystal's structure or ground state is in some doubt; see the notes after the results.", "values": {"log_moment_slope_with_log_volume": 3.11, "hydrostatic_bulk_modulus_GPa": 229}, "structure": {"cell": {"a": 3.481, "c": 13.895}, "sites": [["Cr", "1a", 0, 0, 0], ["Ni", "1c", 0.5, 0.5, 0], ["Ni", "1d", 0.5, 0.5, 0.5], ["Ni", "2h", 0.5, 0.5, 0.2523], ["Ni", "4i", 0, 0.5, 0.1281], ["Ni", "4i", 0, 0.5, 0.3758], ["Si", "1b", 0, 0, 0.5], ["Si", "2g", 0, 0, 0.2521]], "relaxed_in": "r²SCAN", "starting_structure": "a calculated one from the Alexandria database"}, "ground_state": {"method": "r²SCAN", "program": "dft", "energy_above_hull_meV_per_atom": 16, "magnetic_order": "ferromagnetic", "kind_of_order_is_decided_in_this_method": false}, "notes_on_the_results": {"notes": ["With 2% less and more volume (steps of 0.02 in ln V), and the shape and atoms relaxed, in the same magnetic order, the pressure changes by +4.80 and −4.35 GPa, which is a bulk modulus of 229 GPa. Each 1% of volume changes a by 0.33% and c by 0.34%.", "The integral of the spin density's size, which is 0.22 μB per atom, changes by −5.87% when squeezed and by +6.56% when stretched, so d ln m/d ln V is 3.11. The net moment changes by +0.014 and −0.024 μB per formula unit.", "The remaining notes are on the crystal's structure and ground state.", "The magnetic order is undecided, since the lowest states are too close to rank with confidence."]}, "run_times": {"this_property": ["r²SCAN relaxation in a fixed cell, 7 runs (16 atoms, 512 k-points, spin-polarised): from 17 s (1 step) to 1.7 min (3 steps) on 16 vCPUs, summing to 6.3 min."]}}